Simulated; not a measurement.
{"formula": "In2O3", "crystal": "In2O3", "space_group": "Ia-3", "property": "how much a point defect lowers the lattice thermal conductivity", "of": {"defect": "Na on In's site", "site": "24d (0.2838, 0, 0.25)", "charge": 0, "unpaired_electrons": 0, "guest's_distance_from_that_site_in_r²SCAN_Å": 0.23, "masses_amu": {"Na": 23.0, "In": 114.8}, "1e20_per_cm3_as_percent_of_the_atoms": 0.13}, "series": ["Defects on In's site in In2O3, at a charge of 0, as scatterers of heat", "Na on In's site in In2O3, at each charge, as a scatterer of heat", "Na on In's site in different crystals, at a charge of 0, as a scatterer of heat"], "method": {"programs": "VASP 6.6.1 for the forces, phono3py 4.13 for three-phonon scattering and the Boltzmann equation, FourPhonon 1.3 for four-phonon scattering, and our own scripts for the sum over the three lowest branches, isotope scattering (by Tamura's formula), relaxations, force constants and T-matrix", "steps": ["The defect's spin and starting structure were taken from a separate search of ours in VASP, among several structures. By that search's energies in r²SCAN, set against HSE06's band edges, this is its stable charge for Fermi levels from 0 to 1.51 eV above the valence-band top, in a gap of 2.61 eV.", "It was relaxed in r²SCAN in supercells of 80 and 160 sites, and from r²SCAN's structure in HSE06 and in PBEsol in 80, each at that method's own lattice constants. Its distances and stretching constants are given for the large supercell in r²SCAN, and for the small one in the other two.", "In each of those, force constants were calculated for the guest and its first neighbours, and for any far-moved or spin-bearing atoms and their neighbours, by moves of ±0.02 Å, with symmetry used for equivalent atoms. In r²SCAN's small supercell that was done for the nearest 17 atoms, out to about the second neighbours, and every method takes the outer ones' part from there. In r²SCAN's large supercell it was also done for 4 atoms at the ends of the bonds beyond those that the strain weakens most, and every method takes their part from there. HSE06 and PBEsol take the change from the small supercell to the large one from r²SCAN. Further out, to about 9 Å, the change in the force constants comes from the defect's strain and the pure crystal's third-order constants.", "Each phonon's rate of scattering is the T-matrix's, which holds to all orders for one defect in an endless crystal (after Mingo and others, 2010). It's averaged over the defect's orientations, multiplied by the concentration, and added to the phonon's other rates. A rate that is given for a frequency is a weighted mean over the phonons within about 12% of it, each scaled to it as the fourth power (or within about 20% and as the square, for the pure crystal's). So near a sharp resonance it can be far from the rate at that very frequency. Mass and bonds interfere, so their separate parts don't add up to the whole. A resonance here is a frequency at which one scattering channel's phase shift rises through an odd multiple of π/2, where that channel scatters as strongly as it can. It may be sharp or very broad, and is counted only if the shift goes on by at least 0.1π before it falls back. The shifts are found with the crystal's spectrum smoothed over about 0.2% of its highest frequency, so a resonance that needs a sharper feature of that spectrum, such as a flat band's edge, isn't counted. In 200 tests on coarser grids of frequencies and wavevectors, 96% gave the same result within 3%. In the others the lowest resonance moved by up to 60%, or was found on only one grid.", "The pure crystal was relaxed in each method, at 0 K and with no thermal expansion. HSE06's was relaxed in r²SCAN with the hybrid's change in the forces and stress added, as found in a supercell of 80 atoms.", "Its harmonic force constants come from moving each atom by ±0.02 Å, in r²SCAN in a supercell of 160 atoms. HSE06's and PBEsol's are those, plus the method's own difference from r²SCAN in 80 atoms. Each supercell has one k-point, away from Γ, and a cutoff of 420 eV. The dipoles' long-range part has VASP's Born charges in PBEsol, and the electronic permittivity in r²SCAN from our DFT code. It's multiplied by 1.06 in HSE06 and 0.88 in PBEsol, as fitted to their distant force constants.", "Its third- and fourth-order constants were fitted to the forces in small, randomly shaken supercells, in r²SCAN and in PBEsol. HSE06 has no fit of its own. It takes r²SCAN's, with the third order multiplied by 1.03, the ratio of the two methods' cubic forces in one shaken supercell.", "The conductivity is the lattice's alone, with three-phonon, four-phonon and natural isotope scattering, and is a mean over directions unless one is named. Relaxation times were summed over a mesh of 343 wavevectors, except in the three lowest branches, which our own script summed over 6,000 distinct ones that crowd towards Γ. There the three- and four-phonon rates are interpolated, with the three-phonon ones near Γ calculated on meshes two and four times as fine. For longer waves than were calculated, both are taken to fall as the square of the frequency. What the full solution of the Boltzmann equation adds to the relaxation times' result was taken from a mesh of 125 wavevectors, and the tunnelling between branches was added."], "known_error": "This method missed our pass mark against measurements at 300 K. For 11 impurities that give few free carriers, r²SCAN's added thermal resistivity is typically off by a factor of 1.6, either way, where the mark was 1.5. The worst three are off by 2.5 to 3, and the conductivity itself typically by 22%. Of 21 pairs of their samples that differ clearly, 15 are in the right order. A twelfth impurity gave no result. No oxide is in that check. The change in the force constants is cut off beyond the nearest atoms, in every method alike. Against r²SCAN's own forces for a frozen sound wave, on ten dopants, that put the bonds' part of the scattering off by about 10% in the middle of the acoustic band, and by a typical factor of 1.5 (2.7 at worst) at the lowest frequencies tested, either way. Against published calculations of 12 defects, r²SCAN's added resistivity is within 40% for nine. For three shallow dopants it's about two to four times smaller than theirs, which we haven't explained."}, "results": {"r²SCAN": {"mean_conductivity_at_300_K_W_per_m_K": {"pure": 12.9, "1e17 per cm³": 12.9, "1e18 per cm³": 12.8, "1e19 per cm³": 12.5, "1e20 per cm³": 10.2, "1e21 per cm³": 5.35}, "defects_per_cm3_that_lower_it_by": {"a tenth": 3.7e+19, "half": 5.8e+20}, "with_1e20_defects_per_cm3": {"fall_at_300_K_percent": 21, "added_thermal_resistivity_at_300_K_m_K_per_kW": 21, "conductivity_at_300_K_with_part_of_the_scattering_W_per_m_K": {"the change of mass alone": 12.3, "the change of the bonds alone": 9.91}, "other_conductivities_W_per_m_K": {"at 200 K": {"pure": 22.4, "with_defects": 15.3}, "at 400 K": {"pure": 9.29, "with_defects": 7.84}, "at 600 K": {"pure": 6.12, "with_defects": 5.51}, "with boundaries that limit free paths to 20 nm, at 300 K": {"pure": 3.85, "with_defects": 3.3}, "with boundaries that limit free paths to 100 nm, at 300 K": {"pure": 6.41, "with_defects": 5.1}, "with boundaries that limit free paths to 1000 nm, at 300 K": {"pure": 10.1, "with_defects": 7.81}}, "below_which_half_of_the_heat_is_carried_by_relaxation_times_at_300_K": {"frequency_THz": {"pure": 1.6}, "free_path_nm": {"pure": 140}}, "mean_scattering_rates_of_phonons_at_300_K_per_ns": {"0.5 THz": {"by_the_defects": 0.11, "by_their_mass_alone": 0.0098, "by_their_bonds_alone": 0.11, "in_the_pure_crystal": 4.0}, "1 THz": {"by_the_defects": 1.8, "by_their_mass_alone": 0.15, "by_their_bonds_alone": 1.8, "in_the_pure_crystal": 14}, "1.5 THz": {"by_the_defects": 11, "by_their_mass_alone": 0.69, "by_their_bonds_alone": 12, "in_the_pure_crystal": 30}, "2 THz": {"by_the_defects": 40, "by_their_mass_alone": 2.0, "by_their_bonds_alone": 50, "in_the_pure_crystal": 52}, "3 THz": {"by_the_defects": 67, "by_their_mass_alone": 9.5, "by_their_bonds_alone": 100, "in_the_pure_crystal": 110}, "4 THz": {"by_the_defects": 90, "by_their_mass_alone": 33, "by_their_bonds_alone": 95, "in_the_pure_crystal": 190}}}, "lowest_resonance": "none up to 4.8 THz, below which over 90% of the pure crystal's heat is carried", "the_guest's_neighbours": [{"to": "2 O", "distance_Å": 2.23, "stretching_constant_eV_per_Å2": 2.7}, {"to": "2 O", "distance_Å": 2.25, "stretching_constant_eV_per_Å2": 2.4}, {"to": "2 O", "distance_Å": 2.31, "stretching_constant_eV_per_Å2": 1.6}], "In's_neighbours_in_the_pure_crystal": [{"to": "2 O", "distance_Å": 2.14, "stretching_constant_eV_per_Å2": 6.1}, {"to": "2 O", "distance_Å": 2.21, "stretching_constant_eV_per_Å2": 3.6}, {"to": "2 O", "distance_Å": 2.23, "stretching_constant_eV_per_Å2": 3.3}], "principal_stiffnesses_against_moving_that_atom_alone_eV_per_Å2": {"Na": [5.0, 7.4, 8.4], "In in the pure crystal": [12.9, 16.6, 19.3]}}, "HSE06": {"mean_conductivity_at_300_K_W_per_m_K": {"pure": 12.3, "1e17 per cm³": 12.3, "1e18 per cm³": 12.3, "1e19 per cm³": 12.0, "1e20 per cm³": 10.2, "1e21 per cm³": 5.77}, "defects_per_cm3_that_lower_it_by": {"a tenth": 5.1e+19, "half": 8.3e+20}, "with_1e20_defects_per_cm3": {"fall_at_300_K_percent": 17, "added_thermal_resistivity_at_300_K_m_K_per_kW": 16, "conductivity_at_300_K_with_part_of_the_scattering_W_per_m_K": {"the change of mass alone": 11.8, "the change of the bonds alone": 9.93}, "other_conductivities_W_per_m_K": {"at 200 K": {"pure": 21.1, "with_defects": 15.6}, "at 400 K": {"pure": 8.93, "with_defects": 7.83}, "at 600 K": {"pure": 5.99, "with_defects": 5.52}, "with boundaries that limit free paths to 20 nm, at 300 K": {"pure": 3.85, "with_defects": 3.36}, "with boundaries that limit free paths to 100 nm, at 300 K": {"pure": 6.29, "with_defects": 5.21}, "with boundaries that limit free paths to 1000 nm, at 300 K": {"pure": 9.77, "with_defects": 7.96}}, "below_which_half_of_the_heat_is_carried_by_relaxation_times_at_300_K": {"frequency_THz": {"pure": 1.6}, "free_path_nm": {"pure": 130}}, "mean_scattering_rates_of_phonons_at_300_K_per_ns": {"0.5 THz": {"by_the_defects": 0.079, "by_their_mass_alone": 0.0091, "by_their_bonds_alone": 0.071, "in_the_pure_crystal": 4.2}, "1 THz": {"by_the_defects": 1.2, "by_their_mass_alone": 0.14, "by_their_bonds_alone": 1.2, "in_the_pure_crystal": 14}, "1.5 THz": {"by_the_defects": 6.5, "by_their_mass_alone": 0.64, "by_their_bonds_alone": 7.3, "in_the_pure_crystal": 32}, "2 THz": {"by_the_defects": 24, "by_their_mass_alone": 1.9, "by_their_bonds_alone": 33, "in_the_pure_crystal": 55}, "3 THz": {"by_the_defects": 66, "by_their_mass_alone": 9.3, "by_their_bonds_alone": 100, "in_the_pure_crystal": 120}, "4 THz": {"by_the_defects": 91, "by_their_mass_alone": 32, "by_their_bonds_alone": 97, "in_the_pure_crystal": 210}}}, "lowest_resonance": "none up to 4.8 THz, below which over 90% of the pure crystal's heat is carried", "the_guest's_neighbours": [{"to": "2 O", "distance_Å": 2.22, "stretching_constant_eV_per_Å2": 2.6}, {"to": "2 O", "distance_Å": 2.24, "stretching_constant_eV_per_Å2": 2.3}, {"to": "2 O", "distance_Å": 2.31, "stretching_constant_eV_per_Å2": 1.3}], "In's_neighbours_in_the_pure_crystal": [{"to": "2 O", "distance_Å": 2.13, "stretching_constant_eV_per_Å2": 5.9}, {"to": "2 O", "distance_Å": 2.21, "stretching_constant_eV_per_Å2": 3.4}, {"to": "2 O", "distance_Å": 2.22, "stretching_constant_eV_per_Å2": 3.3}], "principal_stiffnesses_against_moving_that_atom_alone_eV_per_Å2": {"Na": [4.9, 7.0, 7.8], "In in the pure crystal": [12.9, 16.7, 19.6]}}, "PBEsol": {"mean_conductivity_at_300_K_W_per_m_K": {"pure": 12.2, "1e17 per cm³": 12.2, "1e18 per cm³": 12.2, "1e19 per cm³": 11.8, "1e20 per cm³": 9.66, "1e21 per cm³": 5.09}, "defects_per_cm3_that_lower_it_by": {"a tenth": 3.8e+19, "half": 5.9e+20}, "with_1e20_defects_per_cm3": {"fall_at_300_K_percent": 21, "added_thermal_resistivity_at_300_K_m_K_per_kW": 22, "conductivity_at_300_K_with_part_of_the_scattering_W_per_m_K": {"the change of mass alone": 11.7, "the change of the bonds alone": 9.37}, "other_conductivities_W_per_m_K": {"at 200 K": {"pure": 21.1, "with_defects": 14.5}, "at 400 K": {"pure": 8.81, "with_defects": 7.45}, "at 600 K": {"pure": 5.85, "with_defects": 5.26}, "with boundaries that limit free paths to 20 nm, at 300 K": {"pure": 3.67, "with_defects": 3.15}, "with boundaries that limit free paths to 100 nm, at 300 K": {"pure": 6.1, "with_defects": 4.88}, "with boundaries that limit free paths to 1000 nm, at 300 K": {"pure": 9.62, "with_defects": 7.43}}, "below_which_half_of_the_heat_is_carried_by_relaxation_times_at_300_K": {"frequency_THz": {"pure": 1.5}, "free_path_nm": {"pure": 130}}, "mean_scattering_rates_of_phonons_at_300_K_per_ns": {"0.5 THz": {"by_the_defects": 0.13, "by_their_mass_alone": 0.011, "by_their_bonds_alone": 0.12, "in_the_pure_crystal": 4.2}, "1 THz": {"by_the_defects": 2.1, "by_their_mass_alone": 0.16, "by_their_bonds_alone": 2.1, "in_the_pure_crystal": 14}, "1.5 THz": {"by_the_defects": 12, "by_their_mass_alone": 0.74, "by_their_bonds_alone": 14, "in_the_pure_crystal": 31}, "2 THz": {"by_the_defects": 43, "by_their_mass_alone": 2.2, "by_their_bonds_alone": 56, "in_the_pure_crystal": 56}, "3 THz": {"by_the_defects": 69, "by_their_mass_alone": 9.7, "by_their_bonds_alone": 110, "in_the_pure_crystal": 120}, "4 THz": {"by_the_defects": 87, "by_their_mass_alone": 32, "by_their_bonds_alone": 92, "in_the_pure_crystal": 190}}}, "lowest_resonance": "none up to 4.6 THz, below which over 90% of the pure crystal's heat is carried", "the_guest's_neighbours": [{"to": "2 O", "distance_Å": 2.23, "stretching_constant_eV_per_Å2": 2.6}, {"to": "2 O", "distance_Å": 2.25, "stretching_constant_eV_per_Å2": 2.3}, {"to": "2 O", "distance_Å": 2.3, "stretching_constant_eV_per_Å2": 1.5}], "In's_neighbours_in_the_pure_crystal": [{"to": "2 O", "distance_Å": 2.14, "stretching_constant_eV_per_Å2": 5.8}, {"to": "2 O", "distance_Å": 2.21, "stretching_constant_eV_per_Å2": 3.5}, {"to": "2 O", "distance_Å": 2.23, "stretching_constant_eV_per_Å2": 3.3}], "principal_stiffnesses_against_moving_that_atom_alone_eV_per_Å2": {"Na": [5.0, 6.6, 7.4], "In in the pure crystal": [12.3, 15.7, 18.3]}}}, "agreement": "At 300 K, 1e20 of these defects per cm³ lower the mean conductivity by 21% in r²SCAN, 17% in HSE06 and 21% in PBEsol. So the methods roughly agree on the added resistivity, whose largest value is 1.31 times the smallest. Beside that of the In that it replaces, the guest's mean stiffness is 57% lower in r²SCAN, 60% lower in HSE06 and 59% lower in PBEsol. In every method the change of the bonds alone scatters more than that of mass. None of them has a resonance in the range that was searched.", "structure": {"host": {"cell_in_Å": {"r²SCAN": {"a": 10.176}, "HSE06": {"a": 10.151}, "PBEsol": {"a": 10.17}}, "sites_in_r²SCAN": [["In", "8a", 0.0, 0.0, 0.0], ["In", "24d", 0.2838, 0.0, 0.25], ["O", "48e", 0.0954, 0.1402, 0.6321]], "starting_structure": "a measured one from the Crystallography Open Database"}, "the_guest's_place_in_r²SCAN_as_fractions_of_the_cell": [0.306, 0.0, 0.25], "nearby_atoms_in_r²SCAN_in_Å_from_the_guest_with_x_along_a_and_y_in_the_plane_of_a_and_b": [["Na", 0.0, 0.0, 0.0], ["O", -2.09, 0.51, 0.56], ["O", -2.09, -0.5, -0.56], ["O", 1.02, -1.53, -1.3], ["O", 1.02, 1.53, 1.29], ["O", 0.67, -1.42, 1.69], ["O", 0.67, 1.42, -1.69], ["In", 1.98, 0.0, -2.53], ["In", 1.95, 2.52, -0.35], ["In", 1.95, -2.52, 0.34], ["In", 1.98, 0.01, 2.53], ["In", -0.47, 2.23, 2.58], ["In", -0.47, -2.23, -2.58]]}, "notes": {"on all the methods": ["These values are for this defect alone, spread at random, with no clusters or precipitates. The higher concentrations may be far more than the crystal can dissolve.", "Spin–orbit coupling is left out.", "In r²SCAN, the added resistivity at 1e20 per cm³ changes by 3.2% without the finest mesh of wavevectors, by relaxation times, and by 2.7% if the second neighbours' own force constants come from the strain alone.", "The pure crystal's own force constants and scattering rates were calculated once beforehand, in 3,267 core-hours, which the runs below leave out."]}, "run_times": ["r²SCAN relaxation in VASP (80 atoms): 1,519 s on 16 vCPUs (Intel Xeon).", "r²SCAN force constants in VASP, 3 runs (80 atoms): 1,913 to 2,169 s each on 16 vCPUs (AMD EPYC, Intel Xeon).", "the change in the force constants, and the supercell's stability, 5 runs: 2 to 3 s each on 4 vCPUs (AMD EPYC, Intel Xeon).", "r²SCAN relaxation in VASP, 2 runs (160 atoms): 1,142 to 5,388 s each on 32 vCPUs (AMD EPYC).", "r²SCAN force constants in VASP, 9 runs (160 atoms): 1,653 to 5,326 s each on 32 vCPUs (AMD EPYC, Intel Xeon).", "the T-matrix, and the Boltzmann equation in phono3py, 3 runs: 294 to 322 s each on 16 vCPUs (AMD EPYC, Intel Xeon).", "the scattering's phase shifts, for any resonances, 3 runs: 98 to 126 s each on 16 vCPUs (Intel Xeon).", "HSE06 relaxation in VASP (80 atoms): 1,289 s on 32 vCPUs (AMD EPYC).", "HSE06 force constants in VASP, 7 runs (80 atoms): 1,652 to 2,956 s each on 32 vCPUs (AMD EPYC, Intel Xeon).", "PBEsol relaxation in VASP (80 atoms): 458 s on 16 vCPUs (AMD EPYC).", "PBEsol force constants in VASP (80 atoms): 1,392 s on 16 vCPUs (Intel Xeon)."]}